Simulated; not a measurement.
{"material": "amorphous Si₃N₄", "defect": "V in place of Si", "method": "These results are calculated by density functional theory, in the hybrid HSE06 unless a key names another functional. The film is modelled by 6 periodic cells, with no surface, which were chosen from 32 for a low energy, a wide gap and few dangling bonds. First learned NEP potentials quenched them from the melt at about 20 K/ps and a chosen density, with springs against gas molecules, and the learned PET-MAD-S 1.6 annealed those. r²SCAN then aged each by keeping whichever of over 100 local disturbances lowered it, and r²SCAN+rVV10 relaxed it to zero stress. Plain r²SCAN then relaxed its atoms once more. Each site is a random Si atom of a cell. The film only relaxes about the defect, and isn't melted or annealed with it, so an impurity that was there during growth may be bonded otherwise. Our plane-wave PAW DFT code relaxed each charge at fixed volume and spin, first in r²SCAN (500 eV) from distorted starts and from the neighbouring charges' structures, and then in HSE06 (450 eV) from the best of those, at Γ. Spin–orbit coupling and zero-point motion are left out. Charged cells have Kumagai and Oba's correction, and vertical levels that of Gake et al., both in our own code, with the film's dielectric constants from perturbation theory in r²SCAN, at Γ in one to three of its cells.", "known_error": "In our tests, mostly on vacancies, H and main-group guests in oxides and nitrides, a site's thermodynamic level in HSE06 moved by 0.05 eV in VASP at the same structures (root mean square), by 0.2 in a cell four times as large, and by 0.2 with 60% more starts, which moved a mean of six sites by 0.1. Most hardly moved, and a few by 1 eV or more. Those starts moved HSE06's vertical levels by 0.4 eV, and formation energies in both HSE06 and r²SCAN by 0.2, apart from two sites in Si₃N₄. Where we compared them, HSE06's gaps of such cells lay from about 1.5 eV under measured ones (SiO₂ and AlN) to about 1 over (Nb₂O₅), so whether a level near an edge is in a real film's gap isn't settled.", "check_against_measurements": "We found no measured level of an identified defect in an amorphous nitride. In HSE06, eleven vertical levels in amorphous oxides were 0.9 eV from measured absorption, photoemission and detrapping energies (root mean square), which misses our bar of 0.6, though an absorption also has the attraction that these leave out. The error in a change was 1.2 eV, against 2.1 for predicting none. HSE06's thermodynamic levels in two silicate glasses failed against redox potentials in melts: under 80% of pairs were in order, and changes were worse than predicting none. A melt compensates each charge and these cells don't, and the errors follow the defect's charge, by about 1 eV for each unit.", "definitions": "A level is the Fermi level at which two relaxed charges are equal in energy, whatever barrier lies between them. A vertical level keeps the atoms of its first charge, and has no attraction between electron and hole. Each method's edges are its own highest filled and lowest empty levels of the same cell with nothing added. They can be tail states, and they and the film's own traps can lie on the miscoordinated atoms that a fast quench leaves. U is the level at which a charge gains an electron less that at which it loses one. It is given only at sites where every carrier is on or beside the defect, and the spin on the V changes in both steps with no bond between anions made or broken, so its mean needn't be the difference of the mean levels. A carrier counts as spread if under about half of it lies in a sphere of 15 atoms' volume. So small a cell can't hold a shallow, hydrogen-like state. A state with no unpaired electron is spin-restricted. Each method has its own state of each charge, which is the lowest that it found, except that one with a spread carrier has to be 0.7 eV lower to count, and one with a carrier trapped elsewhere 0.5 eV. Charges that weren't tried can be lower, as the film itself can trap further carriers. A bond is any contact within 0.45 Å of the covalent radii's sum that no third atom bridges at over 80°. Formation energies have the Fermi level at the method's own valence edge, and exchange atoms with bcc V and Si. They leave out what the glass itself gained, where undoing the defect shows a gain. If the V held all the change, its formal valence would be the charge plus 4. An atom's spin or share is that in its Voronoi cell.", "charges_tried": ["+1", "0", "−1", "−2"], "site": "3 of 6", "place_angstrom": [2.27, 0.89, 1.43], "bonds_of_the_Si_that_was_there_in_r2scan": "N at 1.70, N at 1.71, N at 1.73, N at 1.77 Å", "the_host_cells_atoms_by_number_of_bonds_in_r2scan": {"N": {"2": 2, "3": 58, "4": 4}, "Si": {"4": 46, "5": 2}}, "structure_before_relaxing_made_from_the_r2scan_host": {"lattice_angstrom": [[10.363, -0.041, -0.136], [-0.044, 10.863, -0.003], [-0.137, -0.004, 10.615]], "positions_angstrom": {"N1": [3.04, 2.51, 8.43], "N2": [-0.09, 9.05, 1.24], "N3": [1.96, 9.87, 6.26], "N4": [-0.07, 11.38, 4.75], "N5": [0.28, 3.41, 8.57], "N6": [6.81, 1.57, 6.49], "N7": [0.49, 6.35, 8.91], "N8": [5.92, 7.85, 3.99], "N9": [4.31, 0.57, 6.84], "N10": [3.05, 3.86, 4.14], "N11": [4.93, 1.54, 4.39], "N12": [10.06, 4.34, 0.41], "N13": [9.51, 6.53, 1.94], "N14": [2.11, 1.58, 4.83], "N15": [7.26, 5.48, 0.38], "N16": [8.99, 7.84, 4.51], "N17": [4.69, 0.67, 9.92], "N18": [4.78, 9.0, 10.05], "N19": [0.64, 0.8, 7.42], "N20": [9.69, 5.72, 6.24], "N21": [2.15, 7.24, 5.91], "N22": [6.83, 2.34, 9.8], "N23": [4.6, 6.34, 0.4], "N24": [0.63, 3.12, 2.92], "N25": [9.13, 1.8, 0.97], "N26": [2.05, 4.66, 6.71], "N27": [8.69, 7.51, 9.84], "N28": [7.23, 5.23, 6.66], "N29": [8.1, 3.93, 2.38], "N30": [4.66, 8.51, 6.81], "N31": [4.69, 3.41, 6.43], "N32": [3.4, 6.92, 8.5], "N33": [0.88, 5.75, 4.14], "N34": [4.54, 5.79, 5.53], "N35": [4.69, 3.61, 0.44], "N36": [1.81, 2.39, 0.62], "N37": [10.05, 8.76, 7.19], "N38": [7.55, 8.2, 1.79], "N39": [2.55, 10.18, 0.77], "N40": [6.65, 3.65, 4.76], "N41": [8.69, -0.62, 2.88], "N42": [6.31, 1.79, 1.8], "N43": [3.6, 1.41, 2.37], "N44": [8.1, 1.71, 3.92], "N45": [7.56, 7.81, 6.54], "N46": [8.73, 0.95, 8.56], "N47": [0.87, 8.62, 3.64], "N48": [9.04, 2.95, 6.47], "N49": [3.75, 7.38, 2.89], "N50": [0.96, 0.48, 2.42], "N51": [7.62, 5.99, 4.08], "N52": [3.59, 9.48, 4.52], "N53": [2.67, 10.45, 8.66], "N54": [5.63, 10.14, 2.57], "N55": [8.56, 5.0, 8.76], "N56": [6.17, 7.05, 8.76], "N57": [2.23, 7.42, 0.35], "N58": [7.39, 10.55, 0.2], "N59": [5.56, 5.2, 2.7], "N60": [2.22, 4.71, 9.71], "N61": [8.18, 10.38, 5.86], "N62": [0.71, 9.08, 9.41], "N63": [2.53, 4.99, 1.76], "N64": [6.62, 9.94, 8.14], "Si65": [9.86, 1.98, 7.73], "Si66": [3.51, 10.14, 10.1], "Si67": [7.54, 6.21, 9.46], "Si68": [3.42, 2.16, 3.93], "Si69": [7.61, 0.29, 7.33], "Si70": [-0.07, 7.1, 3.56], "Si71": [3.61, 1.02, 8.36], "Si72": [1.25, 0.56, 5.87], "Si73": [4.93, 6.43, 3.76], "Si74": [6.28, 8.32, 7.52], "Si75": [5.98, 10.22, 9.72], "Si76": [1.0, 5.84, 5.91], "Si77": [5.22, 0.94, 2.8], "Si78": [3.81, 9.92, 6.21], "Si79": [7.52, 7.58, 3.44], "Si80": [2.05, 8.69, 4.9], "Si81": [8.7, 0.21, 4.36], "Si82": [7.75, 2.52, 5.39], "Si83": [1.98, 3.71, 8.28], "Si84": [2.07, 6.41, 9.5], "Si85": [8.74, 4.54, 7.14], "Si86": [10.15, 4.77, 9.37], "Si87": [2.92, 3.82, 0.46], "Si88": [9.01, 7.86, 0.9], "Si89": [0.0, 9.91, 2.71], "Si90": [6.99, 4.6, 3.44], "Si91": [5.61, 5.08, 0.93], "Si92": [0.8, 1.6, 3.7], "Si93": [5.21, 1.77, 6.05], "Si94": [1.71, 4.5, 3.22], "Si95": [7.26, 9.9, 1.81], "Si96": [1.07, 9.98, 7.97], "Si97": [3.63, 7.11, 6.8], "Si98": [0.2, 2.86, 1.2], "Si99": [5.88, 4.57, 6.0], "Si100": [3.42, 4.32, 5.73], "Si101": [7.94, 2.22, 2.23], "Si102": [5.66, 2.2, 0.15], "Si103": [3.22, 6.58, 1.46], "Si104": [8.75, 5.05, 1.27], "Si105": [8.83, 8.81, 6.04], "Si106": [4.71, 7.31, 9.63], "Si107": [1.38, 8.93, 0.37], "Si108": [10.0, 7.84, 8.69], "Si109": [8.15, 6.4, 5.68], "Si110": [8.03, 1.26, 10.16], "Si111": [4.7, 8.87, 3.36], "V112": [2.27, 0.89, 1.43]}}, "gap_in_hse06_ev": 4.19, "gap_in_r2scan_ev": 3.3, "levels": [{"charges": "+1/0", "above_valence_edge_in_hse06_ev": 0.66, "below_conduction_edge_in_hse06_ev": 3.53, "above_valence_edge_in_r2scan_ev": 0.45}, {"charges": "0/−1", "above_valence_edge_in_hse06_ev": 1.94, "below_conduction_edge_in_hse06_ev": 2.25, "above_valence_edge_in_r2scan_ev": 1.59}, {"charges": "−1/−2", "above_valence_edge_in_hse06_ev": 3.26, "below_conduction_edge_in_hse06_ev": 0.93, "above_valence_edge_in_r2scan_ev": 2.57, "notes_on_hse06": ["Here a carrier lies mainly on the film's atoms beyond the defect's first neighbours at charge −2, in a trap that the film has anyway or that the defect made."]}], "vertical_levels": [{"from_charge": "+1", "to_charge": "0", "above_valence_edge_in_hse06_ev": 1.41, "below_conduction_edge_in_hse06_ev": 2.78}, {"from_charge": "0", "to_charge": "−1", "above_valence_edge_in_hse06_ev": 2.75, "below_conduction_edge_in_hse06_ev": 1.44}, {"from_charge": "−1", "to_charge": "0", "above_valence_edge_in_hse06_ev": 1.16, "below_conduction_edge_in_hse06_ev": 3.02}], "u_by_charge_in_hse06_ev": {"0": 1.28}, "states_in_hse06": [{"charge": "+1", "unpaired_electrons": 0, "lowest_of_the_charges_tried_at_fermi_levels": "below 0.66 eV", "formation_energy_in_r2scan_ev": 1.13, "correction_included_in_hse06_ev": 0.28, "bonds_of_the_added_V": "N at 1.72, N at 1.75, N at 1.80, N at 1.84 Å", "other_minima": [{"uncorrected_energy_over_this_in_hse06_ev": 0.18, "unpaired_electrons": 2, "carriers": "some trapped elsewhere in the film"}], "unpaired_electrons_tried_in_either_method": [0, 2], "starts": {"HSE06": 2, "r²SCAN": 14}, "largest_force_ev_per_angstrom": 0.02}, {"charge": "0", "unpaired_electrons": 1, "carriers": "on or beside the defect", "lowest_of_the_charges_tried_at_fermi_levels": "above 0.66 eV and below 1.94 eV", "formation_energy_in_r2scan_ev": 1.58, "bonds_of_the_added_V": "N at 1.78, N at 1.82, N at 1.86, N at 1.89 Å", "atoms_with_most_spin": [{"atom": "V112", "spin": 0.95}], "unpaired_electrons_tried_in_either_method": [1], "starts": {"HSE06": 1, "r²SCAN": 6}, "largest_force_ev_per_angstrom": 0.01, "relaxed_positions_of_atoms_that_moved_over_0.15_angstrom": {"N36": [1.77, 2.51, 0.54], "N39": [2.56, 10.01, 0.78]}}, {"charge": "−1", "unpaired_electrons": 2, "carriers": "on or beside the defect", "lowest_of_the_charges_tried_at_fermi_levels": "above 1.94 eV and below 3.26 eV", "formation_energy_in_r2scan_ev": 3.17, "correction_included_in_hse06_ev": 0.14, "bonds_of_the_added_V": "N at 1.86, N at 1.91, N at 1.92, N at 1.96 Å", "atoms_with_most_spin": [{"atom": "V112", "spin": 1.79}], "unpaired_electrons_tried_in_either_method": [0, 2], "starts": {"HSE06": 1, "r²SCAN": 13}, "largest_force_ev_per_angstrom": 0.034, "relaxed_positions_of_atoms_that_moved_over_0.15_angstrom": {"N36": [1.77, 2.57, 0.51], "N39": [2.63, 9.87, 0.84], "N43": [3.69, 1.54, 2.39], "V112": [2.39, 0.91, 1.22]}}, {"charge": "−2", "unpaired_electrons": 3, "carriers": "some trapped elsewhere in the film", "lowest_of_the_charges_tried_at_fermi_levels": "above 3.26 eV", "formation_energy_in_r2scan_ev": 5.75, "correction_included_in_hse06_ev": 0.62, "bonds_of_the_added_V": "N at 1.86, N at 1.92, N at 1.92, N at 1.96 Å", "atoms_with_most_spin": [{"atom": "V112", "spin": 1.79}, {"atom": "Si97", "spin": 0.54, "from_the_added_atom_angstrom": 6.8, "bonds": "N at 1.73, N at 1.78, N at 1.79 Å"}, {"atom": "N34", "spin": 0.12, "from_the_added_atom_angstrom": 6.6, "bonds": "Si at 1.73, Si at 1.75, Si at 1.79 Å"}], "other_minima": [{"uncorrected_energy_over_this_in_hse06_ev": 0.0, "unpaired_electrons": 1}, {"uncorrected_energy_over_this_in_hse06_ev": 0.85, "unpaired_electrons": 3, "carriers": "on or beside the defect"}, {"uncorrected_energy_over_this_in_hse06_ev": 1.02, "unpaired_electrons": 1, "carriers": "on or beside the defect"}], "unpaired_electrons_tried_in_either_method": [1, 3], "starts": {"HSE06": 4, "r²SCAN": 16}, "largest_force_ev_per_angstrom": 0.02, "relaxed_positions_of_atoms_that_moved_over_0.15_angstrom": {"N32": [3.22, 7.26, 8.73], "N34": [4.7, 5.64, 5.22], "N36": [1.77, 2.57, 0.49], "N39": [2.63, 9.87, 0.84], "N43": [3.69, 1.53, 2.39], "N57": [2.03, 7.26, 0.5], "Si97": [3.53, 7.12, 7.03], "V112": [2.38, 0.91, 1.22]}}]}